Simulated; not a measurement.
{"formula": "Sc6AlSb2", "space_group": "P-62m", "property": "optical response and colour of a metal", "method": {"name": "r²SCAN", "program": "dft", "known_error": "In our tests on 21 metals, its reflectance near 633 nm missed the measured one by 4 percentage points in the median, but by 19 to 28 in copper, TiN and AuAl₂, and in an earlier test by 38 in VN."}, "notes": ["The spectrum is that of independent particles, without local fields or spin–orbit coupling. The free electrons' damping isn't calculated, but taken as 0.1 eV. The transitions between bands are smeared by 0.1 eV, and their lifetimes, which would smooth peaks and dips, are left out.", "A reflectance is a flat surface's at normal incidence, and the colour is that of its mirror reflection in daylight. They and ε are means over polarisations. The film is free-standing and has that mean ε, and the sunlight is AM1.5G. The sphere is far smaller than the wavelength, and a value for a range is a mean over photon energy. The dip is the lowest clear local minimum from 390 to 750 nm, and its place is only rough.", "These are the figures of the magnetic order that is given, and can change much with that order. The plasma energy and colour can be far off if the moments are false.", "The lowest plasmon is taken as the first energy at which ε₁ rises through zero with an ε₂ under 2, or under 5 if that zero is sharp. The strongest peak of energy loss can lie far higher. Over 8 eV ε₁ often grazes zero, so the plasmon can be many eV wide, and another zero could have counted. Its energy hasn't been tested against measurement.", "The remaining notes are on the crystal's structure and ground state.", "r²SCAN can give a metal moments that are too large, or that the real one lacks, and can choose the wrong order."], "values": {"unscreened_plasma_energy_of_free_electrons_eV": 1.68, "least_unscreened_plasma_energy_over_polarisations_eV": 1.44, "polarisation_of_plasmon_and_onset": "along c", "lowest_plasmon_eV": 14.65, "interband_onset_eV": null, "reflectance_percent": {"450 nm": 37, "550 nm": 42, "633 nm": 51, "650 nm": 52}, "permittivity_at_633_nm": {"ε1": -0.45, "ε2": 16}, "dip_in_reflectance": {"wavelength_nm": 480, "reflectance_percent": 36}, "interband_ε2": {"0.5 eV": 26, "0.75 eV": 25, "1 eV": 19, "1.25 eV": 16, "1.5 eV": 21, "2 eV": 15, "3 eV": 11, "5 eV": 7.3}, "plasmonic_quality_−ε1/ε2_at_633_nm": 0.03, "colour_CIELAB": {"L*": 71, "a*": 6, "b*": 6, "C*": 9}, "sunlight_absorbed_by_an_opaque_piece_percent": 54, "daylight_through_a_10_nm_film_percent": 37, "width_of_hyperbolic_range_eV": 0.0, "absorption_of_a_small_sphere_in_water_um2_per_um3": {"400 to 700 nm": 17, "700 to 1350 nm": 4.9}, "mean_interband_ε2_from_800_to_2500_nm": 21}, "structure": {"cell": {"a": 7.587, "c": 4.208}, "sites": [["Sc", "3f", 0.4058, 0, 0], ["Sc", "3g", 0.7581, 0, 0.5], ["Al", "1a", 0, 0, 0], ["Sb", "2d", "1/3", "2/3", 0.5]], "relaxed_in": "r²SCAN", "starting_structure": "a calculated one from the Alexandria database"}, "ground_state": {"method": "r²SCAN", "program": "dft", "energy_above_hull_meV_per_atom": 28, "magnetic_order": "ferromagnetic"}, "notes_on_the_results": {"notes": ["The free electrons' plasma energy is 1.68 eV (1.4 across c and 2.1 along c). The plasmon is given for light polarised along c, where the crystal conducts best. That polarisation's ε₁ first rises through zero at 0.33 eV, but with an ε₂ of 23 that is too damped to count as a plasmon. The lowest zero that is sharp, or has little loss, is the plasmon at 14.65 eV.", "Up to 8 eV, the mean ε₂ of the transitions between bands has a local peak of 22 at 1.6 eV. For light polarised along c, the ε₂ of the transitions between bands is already over 1 at 0.3 eV, the lowest energy that is looked at, so no onset is given. A clear window, in which it stays under 1 just above the plasmon, is looked for only where the plasmon lies under 5 eV.", "At 633 nm, depending on the polarisation, it reflects 52% across c and 49% along c, a contrast of 2 points by the unrounded values.", "The absorption of a small sphere of it in water has no strong, clear peak between 0.5 and 5 eV, but rises to 58 μm² per μm³ by 5 eV. The sphere's plasmon needs ε₁ near −3.5 and a small ε₂.", "From 5.06 eV to 5.64 eV, ε₁ is negative for one polarisation and positive for another, and that is the widest of several such stretches. But to count as hyperbolic it has to be larger in size than ε₂ in both, and no such range is 0.05 eV wide. Within that stretch it comes nearest at 5.48 eV, where ε is 0.98 + 8.6i across c and −0.91 + 8.2i along c."]}, "run_times": {"this_property": ["r²SCAN single point with independent-particle optics (9 atoms, 576 k-points, 142 bands, k·p interpolation between the k-points, spin-polarised): 3.3 min on 4 vCPUs (AMD EPYC)."]}}